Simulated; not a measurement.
{"formula": "ScWO4", "space_group": "Cmmm", "property": "lattice thermal conductivity", "of": {"temperature_K": 300}, "method": {"name": "the phonons' Boltzmann equation with three-phonon, four-phonon and isotope scattering but none by spins, and wave-like tunnelling between branches, on forces from r²SCAN+U", "program": "The DFT code, phono3py 4.13 and FourPhonon 1.3, with our own scripts for the force constants", "known_error": "In our test of r²SCAN near 300 K on 44 crystals that are bonded in three dimensions, it lay typically 13% above single crystals' measured values and 50% above polycrystals', and one in ten was off by a factor of 2. None of those was a metal or a magnet, or held hydrogen."}, "notes": ["The crystal is taken as perfectly ordered, and any mixing of its elements on one kind of site, as in a solid solution, would usually lower the conductivity, and greatly if their masses differ widely.", "The conductivity is a mean over directions, for the perfect lattice as it is at 0 K, whether or not that survives to this temperature.", "The force constants were fitted to the forces in 76 randomly displaced supercells, with Born charges found by perturbation theory with PBEsol+U, on the crystal as relaxed in that.", "The strongest bonds set the cubic forces' share, which says little of a loosely held atom.", "The carriers' medians are weighted by the heat that each mode carries, and that of the free path needn't be the product of the other two. These medians follow whichever modes still carry the heat, so more scattering can raise them.", "The carriers' speed along a direction is only its part that way, and the figures that name no direction are of the mean.", "Branches are counted from the lowest at each wavevector.", "The phonons' mesh has 2,142 wavevectors, and a listed mode's share of the heat is that of all its equivalent wavevectors together. The modes nearest Γ also stand for the longer waves that the mesh misses, so their shares, and those of the lowest frequencies, depend on the mesh.", "Tunnelling between branches is in the conductivity, and is left out of the shares of the heat and of the medians. Tunnelling isn't calculated again for any figure in grains, with one isotope or without four-phonon scattering.", "The grains' walls are taken to scatter every phonon.", "The heat capacity and the diffusivity too are the vibrations' alone.", "Wavevectors q are in the reciprocal axes of the conventional cell.", "The values leave out spin–orbit coupling.", "The remaining notes are on the crystal's structure and ground state.", "The gap in r²SCAN+U may be too narrow, but a U on Mo or W can also open a gap in a crystal that is really a metal.", "The magnetic orders were compared without spin–orbit coupling, which is strong on W, and can change which is lowest.", "r²SCAN+U can choose the wrong magnetic order, or give one to a crystal that really has none.", "A U can give moments to a compound with one d electron that really has none, as it does the metal SrVO₃, and VO₂, whose ions really pair."], "caution": "The crystal's structure or ground state is in some doubt; see the notes after the results.", "structure": {"cell": {"a": 6.546, "b": 6.709, "c": 3.197}, "sites": [["Sc", "2a", 0, 0, 0], ["W", "2c", 0.5, 0, 0.5], ["O", "4h", 0.2096, 0, 0.5], ["O", "4i", 0, 0.3135, 0]], "relaxed_in": "r²SCAN+U (U = 3 eV on W)", "starting_structure": "a calculated one, made by putting other elements into a structure from the Materials Project or the Crystallography Open Database and relaxing it with the learned potential PET-OMat"}, "values": {"conductivity_W_per_m_K": 21, "conductivity_by_axis_W_per_m_K": {"a": 16, "b": 14, "c": 32}, "isotopically_pure_conductivity_W_per_m_K": 21, "conductivity_in_100_nm_grains_W_per_m_K": 13, "lattice_thermal_diffusivity_mm2_per_s": 7.8, "isochoric_heat_capacity_MJ_per_m3_K": 2.66, "heat_carriers": {"median_free_path_nm": 37, "median_speed_km_per_s": 3.5, "median_lifetime_ps": 9.5, "percent_of_heat_capacity_that_carries_half_the_heat": 2.7}, "heat_carriers_along_the_best_direction": {"median_speed_km_per_s": 3.3, "median_lifetime_ps": 7.8, "percent_of_heat_capacity_that_carries_half_the_heat": 2.2}, "heat_carriers_along_the_worst_direction": {"median_speed_km_per_s": 2.6, "median_lifetime_ps": 14, "percent_of_heat_capacity_that_carries_half_the_heat": 0.66}, "frequency_below_which_heat_is_carried_cm-1": {"50%": 93, "90%": 254}, "percent_of_heat_by_frequency_cm-1": {"0 to 50": 22, "50 to 100": 33, "100 to 150": 20, "150 to 200": 9, "200 to 250": 6, "250 to 300": 4, "300 to 350": 3, "over 350": 3}, "percent_of_heat_by_branch": {"1": 28, "2": 26, "3": 23, "4": 4, "5": 6, "6": 3, "7 to 18": 10}, "modes_that_carry_the_most_heat": [{"branch": 2, "at": "q = (0, 1/7, 0)", "equivalent_wavevectors": 2, "frequency_cm-1": 22, "speed_km_per_s": 3.0, "lifetime_ps": 470, "percent_of_heat": 2.4}, {"branch": 1, "at": "q = (0, 0, 1/17)", "equivalent_wavevectors": 2, "frequency_cm-1": 20, "speed_km_per_s": 3.2, "lifetime_ps": 460, "percent_of_heat": 2.3}, {"branch": 1, "at": "q = (1/9, 0, 1/17)", "equivalent_wavevectors": 4, "frequency_cm-1": 24, "speed_km_per_s": 2.9, "lifetime_ps": 250, "percent_of_heat": 1.7}, {"branch": 1, "at": "q = (1/9, 0, 0)", "equivalent_wavevectors": 2, "frequency_cm-1": 14, "speed_km_per_s": 2.4, "lifetime_ps": 640, "percent_of_heat": 1.6}, {"branch": 3, "at": "q = (0, 0, 1/17)", "equivalent_wavevectors": 2, "frequency_cm-1": 50, "speed_km_per_s": 8.0, "lifetime_ps": 51, "percent_of_heat": 1.5}, {"branch": 1, "at": "q = (0, 1/7, 0)", "equivalent_wavevectors": 2, "frequency_cm-1": 17, "speed_km_per_s": 2.3, "lifetime_ps": 430, "percent_of_heat": 1.3}, {"branch": 3, "at": "q = (0, 1/7, 1/17)", "equivalent_wavevectors": 4, "frequency_cm-1": 65, "speed_km_per_s": 6.6, "lifetime_ps": 29, "percent_of_heat": 1.1}, {"branch": 1, "at": "q = (1/9, 1/7, 1/17)", "equivalent_wavevectors": 8, "frequency_cm-1": 40, "speed_km_per_s": 3.5, "lifetime_ps": 58, "percent_of_heat": 1.1}], "heat_capacity_weighted_anharmonic_linewidth_percent_of_frequency": 1.6, "cubic_forces_at_classical_thermal_displacements_percent_of_harmonic": 15, "four_phonon_percent_of_heat_carrying_phonons_scattering": 5, "tunnelling_percent_of_conductivity": 2}, "ground_state": {"method": "r²SCAN+U", "program": "dft", "energy_above_hull_meV_per_atom": 0, "magnetic_order": "antiferromagnetic"}, "notes_on_the_results": {"notes": ["The forces are those of the antiferromagnetic state that was calculated, at 0 K. Its spins or orbitals then have less symmetry than the crystal, so the fit averages the force constants over their domains, and misses the harmonic forces by 1.8%. Heat that the spins carry is left out, and so is their scattering of phonons. That scattering would lower the lattice's part, above all where the spins are disordered. In our test at 300 K, MnF₂, MnO and MnTe, and NiO and Fe₂O₃ with a U, came out at 0.7 to 1.4 times their measured conductivities, but Cr₂O₃ at 3.4 times.", "The conductivity would be 5% higher without four-phonon scattering, and unchanged in the relaxation-time approximation.", "Our own correction for the longest sound waves, which phono3py's mesh samples poorly, gives 9% of the conductivity.", "A separate calculation of its harmonic spectrum, by frozen waves, found no imaginary mode at its own wavevectors.", "The remaining notes are on the crystal's structure and ground state.", "A U works against bonds between atoms of Mo or W, and favours moments in their place: in our tests with r²SCAN, it removed the pairs of MoO₂'s measured structure, and took the real La₂Mo₂O₇ from 9 to 67 meV per atom above the hull. Here such atoms have moments and lie near enough to bond, so those moments, the structure and any gap may be false, and the crystal may seem more stable than it is."]}, "run_times": {"this_property": ["Drawing of randomly displaced supercells: 2 s on 4 vCPUs (Intel Xeon).", "r²SCAN+U single point, 80 runs (spin-polarised): from 15 s (36 atoms, 12 k-points) to 75 s (60 atoms, 3×3×3 k-mesh) on 16 vCPUs (AMD EPYC), summing to 37 min.", "PBEsol+U single point, 5 runs (12 atoms, spin-polarised): from 7 s (32 k-points, light settings) to 22 s (270 k-points) on 4 vCPUs (AMD EPYC), summing to 58 s.", "PBEsol+U search for the lowest filling of the orbitals, 2 runs (12 atoms, 18 k-points, spin-polarised, light settings): 5 to 22 s each on 4 vCPUs (AMD EPYC).", "PBEsol+U relaxation (12 atoms, 72 k-points, spin-polarised, 7 steps): 10 s on 16 vCPUs (AMD EPYC).", "PBEsol+U single point with band energies, 3 runs (12 atoms, 270 k-points, spin-polarised): from 8 s (bands at 30 k-points) to 13 s (bands at 148 k-points) on 16 vCPUs (AMD EPYC), summing to 31 s.", "PBEsol+U DFPT permittivity and Born charges with their ground state (12 atoms, 96 k-points, 384-point k-mesh for the field's response in a reduced basis, spin-polarised): 2.3 min on 16 vCPUs (AMD EPYC).", "phono3py and FourPhonon, phonon Boltzmann transport with three-phonon scattering and randomly sampled four-phonon processes, after a fit of force constants to given forces (6 atoms, 2,142 three-phonon q-points): 7.7 min on 16 vCPUs (AMD EPYC).", "Together these used 13 vCPU-hours."]}}